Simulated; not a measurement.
{"formula": "ZnIn2TeSe3", "space_group": "P1", "property": "point defect", "of": {"defect": "N on Te's site"}, "method": {"name": "HSE06 supercell at one k-point, with the atoms held where r²SCAN+rVV10 left them after a search in PBEsol, and corrected for its size", "program": "VASP 6.6.1, with our DFT code for the band gap and the permittivities, and pydefect 0.10.1 for the correction", "known_error": "Only two deep acceptors' levels were checked, which were 0.06 and 0.13 eV deeper than measured; it binds localised holes less deeply than our study in r²SCAN, by up to 2 eV in the widest gaps."}, "notes": ["Charges from +1 to −1 were calculated, in a supercell of 49 atoms whose images lie 11.0 Å apart. There, at one mean-value k-point, away from Γ, VASP relaxed nine defect structures with PBEsol, and then, with r²SCAN+rVV10, the best at each charge that the defect held. A relaxation stops, often at its first step in the second functional, once it is predicted to gain under 4 meV more in the first or 8 meV in the second, and that gain is counted. One that runs out of steps may have up to 50 meV left. The size correction (after Kumagai and Oba) uses a static permittivity of 10.3 to 11.1 by axis.", "Only the nearest neighbours are listed, so longer bonds may be left out.", "The remaining notes are on the crystal's structure and ground state.", "The gap in r²SCAN+rVV10 is typically 20 to 30% too narrow, by our tests."], "values": {"host_band_gap_eV": 1.66, "stable_charges": [0, -1], "further_charges_may_be_stable": true, "transition_levels": [{"charges": "0/-1", "above_valence_band_eV": 0.59, "below_conduction_band_eV": 1.07}]}, "structure": {"cell": {"a": 5.817, "b": 5.836, "c": 7.105, "alpha": 113.3, "beta": 113.18, "gamma": 90.82}, "sites": [["Zn", "1a", 0, 0, 0], ["In", "1a", 0.2588, 0.7745, 0.5139], ["In", "1a", 0.4881, 0.5154, 0.0026], ["Te", "1a", 0.8619, 0.3536, 0.2822], ["Se", "1a", 0.0892, 0.1414, 0.7466], ["Se", "1a", 0.385, 0.9214, 0.26], ["Se", "1a", 0.6464, 0.6243, 0.7455]], "relaxed_in": "r²SCAN+rVV10", "starting_structure": "a calculated one from the Open Quantum Materials Database"}, "ground_state": {"method": "r²SCAN+rVV10", "program": "our DFT code", "energy_above_hull_meV_per_atom": 9, "magnetic_order": "none"}, "notes_on_the_results": {"notes": ["VASP then ran HSE06 on three of the defect's structures and on the perfect cell, with the atoms held. Those are the states that were stable in r²SCAN or might become so, and the hybrid hasn't tested any other charge. The valence-band top is the perfect cell's highest level, moved by r²SCAN's step from its k-point to the true top, and the gap of 1.7 eV is HSE06's by our DFT code. These values leave out spin–orbit coupling, which narrows the ground state's gap by 0.10 eV.", "As the Fermi level rises through the gap, the defect's charge goes from 0 to −1. (0/−1) lies 0.59 eV above the valence-band top and 1.07 eV below the conduction-band bottom. No positive state was found to be stable in the gap (but no starting structure put a second hole into the first one's distortion).", "Counting from the valence-band top, the study from r²SCAN+rVV10's energies, in the same gap, has (0/−1) at 0.54 eV. That study's energy at a charge of 0 isn't plain r²SCAN's, whose self-interaction tends to spread a carrier. The trapped hole's energy is taken from its orbital, as calculated in the same structure without that carrier.", "At a charge of −1, it has 1 Zn at 1.92 Å and 2 In at 2.09 Å, where Te had 1 Zn at 2.64 Å and 2 In at 2.78 Å, and lies 0.6 Å off the site. At a charge of 0, with one unpaired electron and 84% of the atoms' spin on one N, it has 1 Zn at 1.96 Å and 2 In at 2.18 Å, where Te had 1 Zn at 2.64 Å and 2 In at 2.78 Å, and lies 0.9 Å off the site.", "With self-interaction taken out, the study in r²SCAN traps a hole 0.54 eV from the valence-band top, at a charge of 0. Methods can differ by half an eV or more on such a carrier, even on one structure."]}, "run_times": {"this_property": ["Our DFT code, r²SCAN single point (7 atoms, 4×4×4 k-mesh): 17 s on 4 vCPUs (AMD EPYC).", "Our DFT code, r²SCAN single point (7 atoms, 240 k-points): 18 s on 16 vCPUs (AMD EPYC).", "Our DFT code, r²SCAN single point with band energies (7 atoms, 4×4×4 k-mesh, bands at 196 k-points): 18 s on 16 vCPUs (AMD EPYC).", "Our DFT code, r²SCAN single point with band energies (7 atoms, 4×4×4 k-mesh, bands at 7 k-points): 17 s on 4 vCPUs (AMD EPYC).", "Our DFT code, HSE06 single point with band energies (7 atoms, 100 k-points, bands at 2 k-points): 4.0 min on 16 vCPUs (AMD EPYC).", "Our DFT code, r²SCAN single point with band energies (7 atoms, 100 k-points, bands at 4 k-points): 18 s on 4 vCPUs (AMD EPYC).", "Our DFT code, r²SCAN DFPT Γ-point phonons, permittivity and Born charges with their ground state (7 atoms, 150 k-points, 648-point k-mesh for the density and further k-points of its own for the field's response): 4.7 min on 16 vCPUs (AMD EPYC).", "pydefect, finite-size charge corrections, 16 runs: 2 to 3 s each on 4 vCPUs, summing to 41 s.", "Its runs, timed or not, include those on the perfect crystal, and the semilocal search for the defect's structures."]}}